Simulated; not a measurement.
{"formula": "BaGa2Si2O8", "space_group": "C2/c", "property": "point defect", "of": {"defect": "P on Si's site", "site": ["Si", "8f", 0.0766, 0.3621, 0.5204]}, "method": {"name": "HSE06 supercell at one k-point, with the atoms held where r²SCAN left them after a search in PBEsol, and corrected for its size", "program": "VASP 6.6.1, with our DFT code for the band gap and the permittivities, and pydefect 0.10.1 for the correction", "known_error": "Twenty donors' levels were 0.13 eV from measured ones on average, but the eight deeper than 0.1 eV were 0.3 off and the worst 1.2."}, "notes": ["Charges from +1 to −1 were calculated, in a supercell of 104 atoms whose images lie 12.0 Å apart. There, at one mean-value k-point, away from Γ, VASP relaxed twelve defect structures with PBEsol, and then, with r²SCAN, the best at each charge that the defect held. A relaxation stops, often at its first step in the second functional, once it is predicted to gain under 4 meV more in the first or 8 meV in the second, and that gain is counted. One that runs out of steps may have up to 50 meV left. The size correction (after Kumagai and Oba) uses a static permittivity of 6.3 to 9.7 by axis. Of two sites it is on the one that is lowest at a charge of +1, by 0.07 eV in PBEsol. Its other charges were started only there, and on another site its levels may differ.", "Only the nearest neighbours are listed, so longer bonds may be left out.", "The remaining notes are on the crystal's structure and ground state.", "A real form can lie above another if it is made at high pressure or temperature. DFT can also misrank two forms, as r²SCAN puts rutile above anatase, and hcp Co above bcc.", "The gap in r²SCAN is typically 20 to 30% too narrow, by our tests."], "caution": "Some of these results are doubtful; see the notes after them.", "structure": {"cell": {"a": 13.497, "b": 13.243, "c": 8.75, "beta": 100.86}, "sites": [["Ba", "8f", 0.1861, 0.2499, 0.2157], ["Ga", "8f", 0.0762, 0.1239, 0.534], ["Ga", "8f", 0.1301, 0.434, 0.886], ["Si", "8f", 0.0766, 0.3621, 0.5204], ["Si", "8f", 0.1444, 0.0706, 0.9046], ["O", "8f", 0.0447, 0.3676, 0.9917], ["O", "8f", 0.0604, 0.1172, 0.9967], ["O", "8f", 0.1072, 0.2496, 0.4689], ["O", "8f", 0.1159, 0.4308, 0.3894], ["O", "8f", 0.1353, 0.051, 0.3984], ["O", "8f", 0.1376, 0.3838, 0.6951], ["O", "8f", 0.1425, 0.1187, 0.7341], ["O", "8f", 0.2499, 0.1159, 0.0043]], "relaxed_in": "r²SCAN", "starting_structure": "a measured one from the Crystallography Open Database"}, "values": {"host_band_gap_eV": 6.0, "stable_charges": null, "transition_levels": [{"charges": "+1/-1", "above_valence_band_eV": null, "below_conduction_band_eV": null}]}, "ground_state": {"method": "r²SCAN", "program": "our DFT code", "energy_above_hull_meV_per_atom": 10, "magnetic_order": "none"}, "notes_on_the_results": {"notes": ["VASP then ran HSE06 on three of the defect's structures and on the perfect cell, with the atoms held. Those are the states that were stable in r²SCAN or might become so, and the hybrid hasn't tested any other charge. The valence-band top is the perfect cell's highest level, moved by r²SCAN's step from its k-point to the true top, and the gap of 6.0 eV is HSE06's by our DFT code.", "As the Fermi level rises through the gap, the defect's charge seems to go from +1 to −1. (+1/−1) isn't settled: at a charge of 0, the study in r²SCAN, with self-interaction taken out, traps its electron, and the hybrid binds it less than that study does, and by under 0.6 eV if at all, on a structure from that study. Whatever that state's energy, the charges +1 and −1 cross 5.27 eV above the valence-band top and 0.73 eV below the conduction-band bottom, so the donor level is at least that deep. The charge of −1 may not be stable at all, since the state at a charge of 0 may lie lower.", "Counting from the valence-band top, the study from r²SCAN's energies, in the same gap, has (+1/0) at 4.92 eV; (0/−1) unsettled at 5.31 eV. That study's energy at a charge of 0 isn't plain r²SCAN's, whose self-interaction tends to spread a carrier. The trapped electron's energy is taken from its orbital, as calculated in the same structure without that carrier. Not all of that study's levels are settled.", "At a charge of +1, it has 4 O at 1.53 Å, where Si had 4 O at 1.63 Å. At a charge of −1, it has 4 O at 1.52 to 1.56 Å, where Si had 4 O at 1.63 Å.", "With self-interaction taken out, the study in r²SCAN traps an electron 1.08 eV from the conduction-band bottom, at a charge of 0. Methods can differ by half an eV or more on such a carrier, even on one structure.", "At a charge of +1 at least one starting structure didn't settle, or rearranged the whole cell, and is left out.", "These further numbers aren't settled. A state at a charge of 0 isn't counted, since a carrier is bound less than in r²SCAN with its self-interaction taken out. If it is counted, then by HSE06's own states, at +1, 0 and −1, the metastable (+1/0) lies 0.20 eV below the conduction-band bottom.", "HSE06 often makes so wide a gap too narrow, by a few tenths of an eV or, in the widest, by over 2 eV, so levels may lie further from one edge or both than is given, and one just inside the true gap may be missed.", "The remaining notes are on the crystal's structure and ground state.", "The crystal lies 10 meV per atom above another structure of this formula, one built by analogy with a form of BaAl₂Si₂O₈, in space group P2_1/c."]}, "run_times": {"this_property": ["Our DFT code, r²SCAN single point (52 atoms, 18 k-points): 15 s on 16 vCPUs (AMD EPYC).", "Our DFT code, HSE06 single point (52 atoms, 8 k-points): 4.4 min on 32 vCPUs (AMD EPYC).", "Our DFT code, r²SCAN single point with band energies (52 atoms, 30 k-points, bands at 4 k-points): 23 s on 16 vCPUs (AMD EPYC).", "Our DFT code, r²SCAN DFPT Γ-point phonons, permittivity and Born charges with their ground state (52 atoms, 18 k-points, further k-points of its own for the field's response): 5.2 min on 16 vCPUs (Intel Xeon).", "pydefect, finite-size charge corrections, 19 runs: 2 to 3 s each on 4 vCPUs, summing to 42 s.", "Its runs, timed or not, include those on the perfect crystal, and the semilocal search for the defect's structures."]}}